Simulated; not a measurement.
{"formula": "LaFe2Al3", "space_group": "Cmcm", "property": "plasma frequency and Fermi velocity", "method": {"name": "r²SCAN", "program": "The DFT code and BoltzTraP2 26.3.1", "known_error": "In our tests on 28 metals, its plasma frequencies missed the measured ones by 13% in the median and were mostly too high, most of all in the magnets Fe and FeSn, at 1.7 and 2.6 times the measured."}, "notes": ["BoltzTraP2 interpolated the bands from 994 irreducible k-points. The sums over the Fermi surface are at 300 K, without spin–orbit coupling, averaged over magnetic domains. The plasma frequency is Drude's, unscreened. All electrons are taken to have one mean free path λ, which isn't calculated. Correlations that make electrons heavier are left out.", "These are the figures of the magnetic order that is given, and can change much with that order.", "The remaining notes are on the crystal's structure and ground state.", "r²SCAN puts the magnetic metals Cr, Fe and Co too low in energy beside many of their compounds, so one that has been made can seem unstable, most of all where that element is among its competing phases.", "r²SCAN can give a metal moments that are too large, or that the real one lacks, and can choose the wrong order."], "caution": "The crystal's structure or ground state is in some doubt; see the notes after the results.", "values": {"plasma_frequency_eV": 1.7, "rms_fermi_velocity_1e5_m_per_s": 1.79, "resistivity_times_mean_free_path_1e-16_ohm_m2": 33.7, "lowest_plasma_frequency_eV": 1.57, "highest_plasma_frequency_eV": 1.92, "resistivity_times_mean_free_path_along_best_axis_1e-16_ohm_m2": 25.3, "resistivity_times_mean_free_path_along_worst_axis_1e-16_ohm_m2": 41.4}, "structure": {"cell": {"a": 10.289, "b": 8.266, "c": 5.079}, "sites": [["La", "4c", 0, 0.1695, 0.25], ["Fe", "8e", 0.2939, 0, 0], ["Al", "4c", 0, 0.5612, 0.25], ["Al", "8g", 0.1981, 0.7705, 0.25]], "relaxed_in": "r²SCAN", "starting_structure": "a calculated one from the Alexandria database"}, "ground_state": {"method": "r²SCAN", "program": "dft", "energy_above_hull_meV_per_atom": 51, "magnetic_order": "antiferromagnetic"}, "notes_on_the_results": {"notes": ["The plasma frequency is 1.92 eV along c, 1.59 along b and 1.57 along a, with a root mean square of 1.70. On their own k-mesh, these sums have 0.62 states per eV and atom at the Fermi level.", "The resistivity times λ is 25.3 × 10⁻¹⁶ Ω m² along c, 39.6 along b and 41.4 along a, with a harmonic mean of 33.7.", "The remaining notes are on the crystal's structure and ground state.", "In its magnetic order, a distortion shifts atoms by up to 0.02 Å, which is averaged out in the structure that is given."]}, "run_times": {"this_property": ["r²SCAN single point with band energies, 9 runs (24 atoms, 224 k-points, spin-polarised): from 55 s (bands at 57 k-points) to 2.0 min (bands at 320 k-points) on 16 vCPUs (AMD EPYC), summing to 14 min.", "BoltzTraP2, band interpolation and Boltzmann transport, 4 runs (24 atoms): from 6 s (20 bands, 57 irreducible k-points) to 12 s (22 bands, 994 irreducible k-points) on 4 vCPUs (AMD EPYC), summing to 36 s.", "Together these used 3.8 vCPU-hours."]}}